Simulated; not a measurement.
{"material": "amorphous Ti₃₉Al₃₀W₂₅Ta₆", "nominal_atomic_percent": {"Al": 30.0, "Ta": 6.0, "Ti": 39.0, "W": 25.0}, "how_its_cells_were_made": "The learned potential PET-MAD-S 1.6 cooled 6 melts of about 100 atoms (starting temperature 2500 to 2800 K) at 27 to 250 K/ps, with its pressure corrected to DFT's, to 45% of their starting temperature, and then to 300 K in a few ps. VASP, in r²SCAN at one k-point, without spin, then relaxed each glass's atoms and volume at 0 K. So fast a quench leaves more disorder than a real glass has, and the composition may really crystallise or unmix.", "cell": "Number 2 of 6. One cell's values scatter about the glass's.", "atoms_in_the_cell": {"Al": 30, "Ta": 6, "Ti": 39, "W": 25}, "structure": {"method": "A learned potential's quench, relaxed in r²SCAN by VASP.", "cubic_cell_side_angstrom": 11.812, "positions_angstrom": {"Al": [[6.04, 6.85, 0.64], [6.71, 2.79, 1.88], [8.95, 1.78, 4.3], [1.4, 5.61, 7.62], [2.6, 0.59, 6.94], [1.74, 11.09, 10.29], [4.28, 7.74, 4.02], [1.77, 7.87, 4.34], [2.51, 4.34, 2.91], [6.73, 10.93, 0.65], [0.83, 10.67, 6.46], [10.68, 4.99, 0.03], [7.79, 11.48, 5.9], [4.03, 2.94, 1.0], [11.75, 9.19, 11.22], [3.66, 11.66, 0.2], [0.07, 9.75, 8.72], [2.22, 2.75, 5.14], [11.61, 3.43, 6.9], [9.56, 3.37, 2.22], [0.5, 8.43, 2.01], [5.97, 8.44, 5.9], [4.1, 3.3, 10.01], [10.21, 9.57, 2.85], [0.74, 11.29, 0.95], [9.51, 9.05, 9.81], [4.41, 8.22, 10.69], [9.87, 8.59, 7.14], [5.92, 6.31, 9.89], [0.14, 3.07, 3.17]], "Ta": [[4.62, 2.54, 6.78], [5.18, 5.21, 2.52], [3.62, 0.41, 4.51], [8.34, 9.01, 4.69], [5.12, 11.2, 6.84], [2.14, 1.41, 2.37]], "Ti": [[5.16, 0.58, 2.3], [2.77, 6.95, 1.96], [10.98, 7.83, 4.78], [0.75, 5.35, 5.06], [11.21, 6.79, 9.5], [10.57, 5.97, 7.0], [2.98, 9.87, 8.29], [6.05, 1.52, 11.08], [7.33, 3.49, 6.19], [4.0, 5.32, 8.25], [3.44, 5.09, 5.26], [5.76, 10.26, 3.91], [5.63, 5.71, 5.91], [0.03, 1.24, 5.25], [8.56, 5.88, 10.39], [6.86, 0.97, 8.13], [1.85, 1.91, 10.91], [9.12, 1.77, 9.67], [3.92, 0.79, 9.16], [11.3, 3.53, 9.66], [9.68, 11.4, 7.97], [3.58, 5.61, 11.62], [8.13, 5.47, 1.37], [8.2, 6.32, 5.61], [10.3, 10.94, 5.19], [0.83, 10.7, 3.75], [6.64, 3.79, 8.94], [9.99, 4.28, 4.85], [7.1, 8.7, 10.81], [4.94, 9.08, 1.35], [0.35, 0.95, 8.38], [7.4, 9.71, 7.95], [7.6, 6.86, 8.0], [9.47, 10.38, 0.46], [0.09, 5.71, 2.36], [2.05, 7.58, 9.43], [3.06, 10.18, 2.66], [9.4, 6.67, 3.2], [8.58, 1.07, 0.77]], "W": [[10.73, 0.54, 2.7], [7.97, 11.26, 10.16], [3.29, 9.77, 5.58], [0.76, 8.05, 6.83], [2.46, 9.06, 0.2], [2.21, 3.04, 8.08], [4.62, 2.94, 3.84], [3.32, 7.35, 6.63], [1.66, 4.82, 10.09], [9.99, 7.59, 0.56], [10.91, 11.8, 10.51], [7.5, 4.42, 3.83], [7.83, 8.74, 1.8], [8.17, 11.3, 3.05], [8.5, 3.45, 11.5], [1.26, 3.81, 0.68], [9.39, 1.94, 6.9], [9.12, 4.15, 8.3], [11.12, 2.03, 0.4], [6.04, 4.33, 11.54], [5.13, 8.29, 8.27], [0.9, 6.77, 11.8], [5.4, 10.64, 9.95], [6.72, 7.21, 3.49], [6.32, 1.31, 4.7]]}}, "density": {"method": "The volume that VASP's r²SCAN gave after the learned potential's quench.", "known_error": "Against 31 measured amorphous metals it was 3% high on average, and its root-mean-square error in a change was 9%.", "g_per_cm3": 8.42}, "resistivity": {"method": "Calculated by the Kubo–Greenwood formula, in r²SCAN without spin, by our plane-wave PAW DFT code, at 500 eV on a shifted 3×3×3 mesh. The formula's delta function is broadened to a half-width of 0.1 eV at 1/e of its height. The conductivity is averaged over the axes. The structure is VASP's relaxed one, with no thermal motion, so the temperature enters only by the Fermi function. Spin–orbit coupling, localisation beyond the cell, and a real sample's impurities, voids and surfaces are left out.", "known_error": "It narrowly missed our bar on 93 measured amorphous metals with under 40% of Mn, Fe and Co. It was about 10% low on average, and the root-mean-square error of the logarithm was 26% (32% among films), against 53% for one constant. By a split made afterwards, the 71 that are based on transition metals give 21% against 28%, with 83% of clearly different pairs in the right order, where our bar is 85%. All ten that measure over 300 µΩ cm came out at 0.4 to 0.7 of that. Only one of the 93 held nitrogen, and none was a boride or phosphide of an early transition metal.", "cautions": ["Some of these results are doubtful; see the notes after them."], "at_300_k_microohm_cm": 188.0, "at_other_broadenings_microohm_cm": {"0.05 eV": 187.0, "0.2 eV": 182.0, "0.4 eV": 175.0}, "notes_on_the_results": {"cautions": ["In this cell, the program found no broadening at which the conductivity is level at 300 K.", "Among the checked alloys that were calculated at 100 to 200 µΩ cm, one constant did as well as this method (22%), so a small difference from another such alloy may not be real."]}}, "density_of_states": {"method": "Our sums over the same levels, in r²SCAN without spin, by our plane-wave PAW DFT code, each broadened by exp(−x²/s²) with s = 0.15 eV, and counting both spins.", "known_error": "It wasn't checked against measurements. A measured Sommerfeld coefficient is larger than the bare one, by the electrons' coupling to vibrations and spins.", "at_the_fermi_level_per_ev_and_atom": 0.78}, "run_times": ["r²SCAN ground state and Kubo–Greenwood sums in our DFT code (100 atoms): 219 s on 16 vCPUs (AMD EPYC)."]}